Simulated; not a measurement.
{"formula": "K2MnSnI6", "space_group": "R-3", "property": "electric field gradients and quadrupole couplings", "method": {"name": "r²SCAN+U+rVV10 (U = 1.7 eV on Mn)", "program": "dft", "known_error": "In our tests on 74 crystals, none a known magnet or with a U, 83 quadrupole couplings lay typically 10% from the measured ones, but small ones can be far off, and in four salts with nearly degenerate d orbitals Fe's Mössbauer splittings were mostly 1.6 to 3 times too large."}, "notes": ["The gradients are for atoms at rest. Vzz is the tensor's principal value of largest size. A coupling is the size of eQVzz/h, for the isotope's tabulated quadrupole moment Q (Stone, IAEA, INDC(NDS)-0833, 2021).", "Spin–orbit coupling is left out, which can move the gradients at and beside Sn and I. In our tests it moved some heavy elements' by next to nothing, and Bi's in Bi₂Se₃ by over half.", "The gradients are those of the magnetic state, whose order, uneven filling of the orbitals or slight distortion can give a site a gradient or an asymmetry that the structure's symmetry forbids. Where it makes a site's atoms differ, the largest is given. An NQR line leaves out the hyperfine field of that order, which would split it.", "The remaining notes are on the crystal's structure and ground state.", "In our tests on five chlorides and bromides, the gap in r²SCAN with a U was up to 1.5 eV too narrow.", "r²SCAN+U+rVV10 can choose the wrong magnetic order, or give one to a crystal that really has none."], "values": {"sites": {"K": {"Vzz_1e21_V_per_m2": 0.89, "asymmetry": 0.0, "isotope": "39K", "quadrupole_coupling_size_MHz": 1.3, "highest_NQR_line_MHz": 0.652}, "Mn": {"Vzz_1e21_V_per_m2": 0.32, "asymmetry": 0.01, "isotope": "55Mn", "quadrupole_coupling_size_MHz": 2.53, "highest_NQR_line_MHz": 0.758}, "Sn": {"Vzz_1e21_V_per_m2": 1.14, "asymmetry": 0.11}, "I": {"Vzz_1e21_V_per_m2": 32.1, "asymmetry": 0.15, "Vzz_axis": "at 15° to its shortest bond (to Mn)", "isotope": "127I", "quadrupole_coupling_size_MHz": 534, "highest_NQR_line_MHz": 159}}}, "structure": {"cell": {"a": 8.34, "c": 20.084}, "sites": [["K", "6c", 0, 0, 0.2196], ["Mn", "3a", 0, 0, 0], ["Sn", "3b", 0, 0, 0.5], ["I", "18f", 0.0167, 0.4155, 0.748]], "relaxed_in": "r²SCAN+U+rVV10 (U = 1.7 eV on Mn)", "starting_structure": "a calculated one from the Alexandria database"}, "ground_state": {"method": "r²SCAN+U+rVV10", "program": "dft", "energy_above_hull_meV_per_atom": 48, "magnetic_order": "antiferromagnetic"}, "notes_on_the_results": {"notes": ["By Löwdin's projections, I's p orbital along the axis of Vzz holds 1.69 electrons, and the two across it 1.92 each on average. These counts move charge from anions to cations, so they compare only between sites with like neighbours, and to about 0.03 electron. In our tests such counts followed large changes of a gradient, but not always those of about 10%."]}, "run_times": {"this_property": ["r²SCAN+U+rVV10 single point with electric field gradients (20 atoms, 64 k-points, spin-polarised): 1.9 min on 16 vCPUs (Intel Xeon).", "r²SCAN+U+rVV10 single point (20 atoms, 64 k-points, spin-polarised): 2.0 min on 16 vCPUs (Intel Xeon).", "Together these used 63 vCPU-minutes."]}}